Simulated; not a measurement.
{"formula": "Sc2Ti2Sb2N", "space_group": "I4/mmm", "property": "orbital make-up of the electronic states", "method": {"name": "r²SCAN, with Löwdin's projections of the states", "program": "our DFT code", "known_error": "In our tests on 61 crystals, our DFT code and VASP agreed within 0.05 eV on a centre and 1 point on a share nine times in ten, but another choice of orbitals often changes a share by 10 to 60% of itself, and typically moves a centre by 0.1 eV, or by 0.3 for an early metal's d and 0.7 for a metal's p."}, "notes": ["Our DFT code projects the states on free atoms' orbitals, made orthogonal by Löwdin's method, and our own script averages over energy, so counts and shares are approximate.", "A shell's centre is the mean energy of the middle 80% of its filled states, over all its element's atoms, and its marks are the means around their 10% and 90% points. Its count includes its share of the bonds, so a formally empty shell has one too.", "What a shell has below the lowest energy that is counted, as in the 2s bands of N, O and F, is left out, so its count can be short.", "Energies are from the Fermi level, and states are counted down to −12 eV, or −17 for Sb 5s. A shell may have gaps between its marks, so its centre is a mean and needn't be a level. Weight in a distant band can pull a mark far out, and the centre too.", "Densities of states are of both spins, and are converged to about 5%, except beside narrow peaks and in dips. Those at the Fermi level are averaged over about 0.1 eV, so beside a steep edge they take in its tail.", "The rest of the states lies in shells that aren't named, such as most elements' outer s, or in no orbital, as between the atoms. Most metals' empty p shells aren't projected on, so their neighbours' counts and shares take in part of that weight.", "The d shell of Sc is wide enough to take in part of the neighbours' states, so its weight in the filled states and at the Fermi level can be too high.", "These states are calculated without spin–orbit coupling, which would split Sb 5p.", "The remaining notes are on the crystal's structure and ground state.", "r²SCAN can give a metal moments that are too large, or that the real one lacks, and can choose the wrong order."], "caution": "The crystal's structure or ground state is in some doubt; see the notes after the results.", "structure": {"cell": {"a": 4.175, "c": 14.727}, "sites": [["Sc", "4e", 0, 0, 0.1569], ["Ti", "4c", 0, 0.5, 0], ["Sb", "4e", 0, 0, 0.3578], ["N", "2a", 0, 0, 0]], "relaxed_in": "r²SCAN", "starting_structure": "a calculated one from the Alexandria database"}, "values": {"filled_shells": {"Sc 3d": {"electrons_per_atom": 2.0, "centre_eV": -2.31, "lower_mark_eV": -6.4, "upper_mark_eV": -0.2}, "Ti 3d": {"electrons_per_atom": 2.8, "centre_eV": -2.3, "lower_mark_eV": -5.8, "upper_mark_eV": -0.3}, "Sb 5s": {"electrons_per_atom": 1.5, "centre_eV": -10.42, "lower_mark_eV": -11.0, "upper_mark_eV": -8.8}, "Sb 5p": {"electrons_per_atom": 3.9, "centre_eV": -3.61, "lower_mark_eV": -5.3, "upper_mark_eV": -2.3}, "N 2p": {"electrons_per_atom": 4.2, "centre_eV": -5.11, "lower_mark_eV": -6.2, "upper_mark_eV": -3.7}}, "states_at_the_fermi_level_per_eV_per_atom": 0.48, "mean_states_per_eV_per_atom_in_ranges_from_the_fermi_level": {"−1.5 to 0 eV": 0.48, "−0.3 to 0 eV": 0.55, "0 to 0.3 eV": 0.65, "0 to 1.5 eV": 0.81}, "shares_at_the_fermi_level_percent": {"Sc 3d": 42, "Ti 3d": 41, "Sb 5p": 8, "N 2p": 2, "the rest": 7}, "states_at_the_fermi_level_per_eV_per_atom_of_its_element": {"Sc 3d": 0.71, "Ti 3d": 0.7, "Sb 5s": 0.008, "Sb 5p": 0.13, "N 2p": 0.074}}, "ground_state": {"method": "r²SCAN", "program": "our DFT code", "energy_above_hull_meV_per_atom": 83, "magnetic_order": "antiferromagnetic"}, "notes_on_the_results": {"notes": ["Within 1.5 eV of the Fermi level the density of states, per eV and atom and averaged over about 0.1 eV, is highest (1.16) at the upper end of that range. Within 1.5 eV of the Fermi level it is lowest (0.026) at −1.45 eV.", "The remaining notes are on the crystal's structure and ground state.", "In its magnetic order, a distortion strains the crystal by up to 0.8% and shifts atoms by up to 0.02 Å, which is averaged out in the structure that is given."]}, "run_times": {"this_property": ["Our DFT code, r²SCAN single point with density of states (14 atoms, 405 k-points, 2,304-point k-mesh for the density of states, spin-polarised): 7.0 min on 16 vCPUs (AMD EPYC)."]}}